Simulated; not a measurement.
{"formula": "Fe5CoGe6", "space_group": "P2/m", "property": "surface energy and work function", "of": {"face": "(1 0 0)", "termination": "half a plane of FeCo, with FeGe3 at 1.26 Å beneath it as cut"}, "method": {"name": "r²SCAN on a slab", "program": "dft", "known_error": "In our r²SCAN tests on four faces of Fe and Ni, work functions were 0.25 to 1.0 eV too low, and Fe's mean surface energy matched measurement; other magnets' are untested."}, "notes": ["The surface stress is rough: in our test on one face of a metal, it went from 0.8 to 1.9 N/m with the mesh and the thickness.", "The moments are sizes, for each element's outermost atoms, however deep those lie. Each is within a sphere whose radius is about 0.4 of its atom's shortest bond, so a change in that bond at the face changes the value by that alone.", "The cut leaves half of one plane on each side, and a face that ends in a whole plane can have very different values.", "The slab is bare and stoichiometric. A learned potential (PET-OMat) chose its cut and starting positions, from which r²SCAN relaxed it. A reconstruction may have been missed, and no other thickness was tried.", "The remaining notes are on the crystal's structure and ground state.", "r²SCAN puts the magnetic metals Cr, Fe and Co too low in energy beside many of their compounds, so one that has been made can seem unstable, most of all where that element is among its competing phases.", "r²SCAN can give a metal moments that are too large, or that the real one lacks, and can choose the wrong order."], "caution": "Some of these results are doubtful; see the notes after them.", "values": {"surface_energy_J_per_m2": 1.49, "work_function_eV": 4.24, "tensile_surface_stress_averaged_over_directions_N_per_m": 1.0, "outer_atoms_move_out_from_slab_middle_A": {"Fe": -0.2, "Co": -0.34}, "moment_within_spheres_of_topmost_atoms_μB": {"Fe": 2.75, "Co": 1.51}, "their_moment_within_spheres_in_the_crystal_μB": {"Fe": 2.37, "Co": 0.96}}, "structure": {"cell": {"a": 5.025, "b": 4.044, "c": 8.543, "beta": 90.81}, "sites": [["Fe", "1a", 0, 0, 0], ["Fe", "1c", 0, 0, 0.5], ["Fe", "1d", 0.5, 0, 0], ["Fe", "2m", 0.2358, 0, 0.7513], ["Co", "1g", 0.5, 0, 0.5], ["Ge", "2m", 0.2597, 0, 0.2565], ["Ge", "2n", 0.2494, 0.5, 0.9143], ["Ge", "2n", 0.2529, 0.5, 0.5795]], "relaxed_in": "r²SCAN", "starting_structure": "a calculated one, made by putting other elements into a structure from the Materials Project or the Crystallography Open Database and relaxing it with the learned potential PET-OMat", "slab": {"atoms": 72, "thickness_A": 15.1, "surface_cell": {"a": 8.09, "b": 8.54, "gamma": 90.0}}}, "ground_state": {"method": "r²SCAN", "program": "dft", "energy_above_hull_meV_per_atom": 77, "magnetic_order": "antiferromagnetic"}, "notes_on_the_results": {"notes": ["Those differ slightly, which adds to the error of any difference between the runs, and can by itself fail a check.", "The slab was started in the crystal's magnetic order, and no other was tried, but the spins of some Co atoms near a face turned over.", "The cut breaks 14.5 Fe–Ge (2.49 to 2.54 Å), 8.7 Co–Ge (2.39 to 2.47 Å), 5.8 Fe–Co (2.51 to 2.54 Å), 5.8 Fe–Fe (2.49 to 2.51 Å) and 2.9 Ge–Ge (2.85 Å) bonds per nm², for the two new faces together.", "Another cut of this face gives 1.53 J/m².", "Another cut of this face gives 1.49 J/m²."]}, "run_times": {"this_property": ["The learned potential PET-OMat, first guess at the structure, which DFT may not use (24 atoms): 8 s on 4 vCPUs (Intel Xeon).", "The learned potential PET-OMat, screening and relaxations of candidate slabs, 3 runs (at most 96 atoms): from 49 s (1 face) to 2.7 min (14 faces) on 16 vCPUs (Intel Xeon), summing to 4.6 min.", "r²SCAN relaxation in a fixed cell (48 atoms, 40 k-points, spin-polarised, cell with vacuum, 5 steps): 2.4 min on one H100 GPU.", "r²SCAN single point (48 atoms, 77 k-points, spin-polarised, cell with vacuum): 11 s on one H100 GPU.", "r²SCAN single point, 9 runs (spin-polarised): from 71 s (24 atoms, 693 k-points) to 5.8 min (72 atoms, 49 k-points, cell with vacuum) on 16 vCPUs, summing to 30 min.", "r²SCAN relaxation in a fixed cell, 6 runs (spin-polarised, cell with vacuum): from 2.7 min (48 atoms, 40 k-points, 5 steps) to 10 min (72 atoms, 25 k-points, 7 steps) on 16 vCPUs, summing to 40 min.", "Together these used 20 vCPU-hours and 2.5 min of an H100.", "These runs were for 7 cuts of its faces together."]}}